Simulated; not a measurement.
{"formula": "Ba4HfS6", "space_group": "R-3c", "property": "refractive index and optical absorption", "method": {"name": "r²SCAN+rVV10 by independent particles, moved to HSE06's gap, without excitons, local fields, phonons or spin–orbit coupling", "program": "dft", "known_error": "In our tests on 54 crystals with direct gaps over 1.2 eV, it missed the refractive index measured below the gap by 3% on average, while Abbe numbers were about a quarter too high, and absorption near the edge was often only half the measured."}, "notes": ["The onsets share the error of HSE06's gap. In our tests on 150 semiconductors to which it gave 1 to 4 eV, HSE06 missed the measured gap by 0.3 eV on average, and was up to about 1 eV too narrow in ionic ones.", "Coordinates of k are in the reciprocal axes of the conventional cell.", "The remaining notes are on the crystal's structure and ground state.", "The gap in r²SCAN+rVV10 is typically 20 to 30% too narrow, by our tests."], "structure": {"cell": {"a": 11.99, "c": 14.952}, "sites": [["Ba", "6a", 0, 0, 0.25], ["Ba", "18e", 0.3721, 0, 0.25], ["Hf", "6b", 0, 0, 0], ["S", "36f", 0.0264, 0.1868, 0.4003]], "relaxed_in": "r²SCAN+rVV10", "starting_structure": "a guess, made by putting other elements into another crystal's structure, and relaxing or resizing it with learned potentials"}, "values": {"refractive_index_at_long_wavelengths": 2.32, "electronic_permittivity": 5.37, "refractive_index_at_589_nm": 2.46, "refractive_index_at_589_nm_by_polarisation": {"across c": 2.45, "along c": 2.48}, "birefringence_at_long_wavelengths": 0.03, "birefringence_at_589_nm": 0.034, "abbe_number": 11, "onset_of_direct_absorption_at_1_per_μm_eV": 3.1, "onset_above_band_gap_eV": 0.09, "onset_of_direct_absorption_at_10_per_μm_eV": 3.29, "direct_absorption_at_589_nm_per_μm": 0, "efficiency_of_an_ideal_solar_cell_0.5_μm_thick_by_direct_absorption_percent": 3.3}, "ground_state": {"method": "r²SCAN+rVV10", "program": "dft", "energy_above_hull_meV_per_atom": 0, "magnetic_order": "none"}, "notes_on_the_results": {"notes": ["Every transition is moved up by 0.61 eV, which makes the least direct gap 3.09 eV, as in HSE06. The band gap in HSE06 is 3.01 eV, and without phonons nothing is absorbed between the two.", "The transition across r²SCAN+rVV10's least direct gap, at a point near k = (0.26, 0.26, 0), is weak: its Kane energy 2|p|²/m is 0.15 eV, as a mean over polarisations (0.21 across c and 0.04 along c). The first transition at that point whose mean Kane energy is 1 eV or more lies 1.15 eV higher.", "The polarisations' onsets lie close together: their spread, from where one reaches 1 per μm to where all do, is 0.05 eV.", "Up to 10 eV, the mean ε₂, smoothed, has a peak of 7.8 at 6.9 eV.", "Sunlight (AM1.5G) offers 1.8 mA/cm² above the band gap of 3.01 eV, of which a film 500 nm thick on a mirror, with no reflection at its front, absorbs 1.3 by direct transitions. With only the radiative loss of a perfect absorber with that gap, a film's efficiency would be 3.3%.", "Spin–orbit coupling, which is left out, narrows the band gap by 0.07 eV, but hardly changes the least direct one."]}, "run_times": {"this_property": ["HSE06 single point with band energies (22 atoms, 3×3×3 k-mesh, bands at 4 k-points): 48 s on 16 vCPUs (AMD EPYC).", "r²SCAN+rVV10 single point with independent-particle optics, 2 runs (22 atoms, 32 k-points): 54 s (1 k-point for the optics, 91 empty bands) and 41 min (160 empty bands) on 4 vCPUs (AMD EPYC).", "Together these used 3.0 vCPU-hours."]}}